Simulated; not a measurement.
{"what": "One Xe atom of 6.8 eV hits bare Pt(111), at 30° from the normal, as an ion from a plasma would", "aimed_at": "point 4 of an evenly scattered sequence, travelling at 72° from the x axis", "series": "Other records change one of the energy, the projectile, the angle, the aim and the surface.", "method": "Born–Oppenheimer dynamics on r²SCAN forces from plane-wave PAW DFT in VASP, at a cutoff of 400 eV, with the PAW files Pt and Xe_GW, the Γ point, Gaussian smearing of 0.2 eV and no dipole correction. Our script moved the atoms by velocity Verlet, with a varying time step. The slab was relaxed in r²SCAN, to forces of 0.02 eV/Å, and starts at rest, with no thermal or zero-point motion. The Xe arrives as a neutral atom with 6.8 eV far from the surface, and stands for an ion that has been neutralised on its way in. The atoms at the slab's back are on weak springs, with friction and a mass of at least 16 daltons, so that they take up the shock as a deep solid would. Atoms over 5.5 Å to the side of the first contact have a weaker friction, which takes up what would have spread sideways, unless the projectile has touched them or they're off their sites. Spin-polarised states are tried as atoms come loose, but only for H and for those with two or more unpaired electrons when free, and not always for fast ones, which can be taken out from 1 Å beyond a bond's length. If a trial's state is lower, and the atom or group that gains the moment is loose, that gets the difference back as motion, having been pulled back by too high a state. Otherwise the difference is lost. Whatever comes clear of the slab is taken out of the cell, and its energy is corrected for the rest of its way by calculating it and the slab apart. The run ends 60 fs after the last atom had 1 eV or was on its way out, or at a limit of time or steps. It goes on for up to 510 fs after the hardest collision while a halogen, or a projectile heavier than He, is driven in and most of the energy is potential, since it may then rebound. If a bond has changed, an atom other than H is over 2 Å from its place, or the slab has gained or lost an atom, it's then relaxed with its back held, which is a sudden quench.", "surface": "The slab was cut from the bulk crystal, with 5 atomic layers. The lowest 2 are held at the bulk's places. For this impact it was repeated sideways, to 2.33 times the area. The cell is Pt₁₄₀, over 187 Å², and 9.0 Å thick. Here only 28 atoms count as its back, and the rest are free.", "known_errors": "This is one trajectory, and no yield or mean. The first collision changes smoothly with the aim and the energy, but what leaves and what damage stays can change wholly with a shift of a few tenths of an Å, as a real surface's vibrations would bring. The surface is undamaged, where one under a plasma is soon disordered. The electrons stay in their ground state, so an ion's neutralisation energy and any heating of the electrons are left out. The usual cells' sizes and frictions were tested with the learned potential NEP89 and a ZBL repulsion, on 780 impacts of Ar at 25 to 75 eV on 13 surfaces, against cells of about 800 to 1,500 atoms, which for the amorphous ones were wider but no deeper. The projectile's fate was the same in 97%, and the energy that it kept differed by a mean 0.4% of the impact's. Where either cell lost an atom off its top, both lost as many in about 70%. The counts of broken bonds differed by 28% of their mean. In r²SCAN this method passed our check against measured scattering and trapping of noble gases on Pt and W, which doesn't test damage or sputtering. For Xe of 4 to 14 eV on Pt(111), the 89 of 96 trajectories that left at the measured angles lost a mean 47% of their energy, against 53% measured at 800 K (Rettner, Barker and Bethune, Phys. Rev. Lett. 67, 2183 (1991), read off a later replot). Their mean error was 11% of the loss, and 34% of its larger changes, of which 94% had the right sign. That met the mark that we had set beforehand. Of He atoms of 8, 15 and 25 eV on W(100), in a narrower cell of 64 atoms with the c(2×2) reconstruction, 0 of 32, 4 of 32, 9 of 32 weren't reflected, which a thin slab and a short run overstate, against 1%, 6%, 20% measured (van Gorkum and Kornelsen, Radiat. Eff. 52, 25 (1980)). That met the mark that we had set beforehand.", "depths": "Depths count down from the host's top, which is the highest atom of its own elements in the slab at rest, outside any loose molecule, and are negative above that. Bonds are judged by distance.", "first_atoms_near_the_line_of_flight_in_r²SCAN": [{"atom": "Pt", "depth_Å": 0.0, "off_the_line_by_Å": 1.11, "bonded_to": "9 Pt", "its_shortest_bond_Å": 2.77, "Bader_charge_e": -0.05}, {"atom": "Pt", "depth_Å": 0.0, "off_the_line_by_Å": 1.77, "bonded_to": "9 Pt", "its_shortest_bond_Å": 2.77, "Bader_charge_e": -0.05}, {"atom": "Pt", "depth_Å": 0.0, "off_the_line_by_Å": 1.75, "bonded_to": "9 Pt", "its_shortest_bond_Å": 2.77, "Bader_charge_e": -0.05}, {"atom": "Pt", "depth_Å": 2.33, "off_the_line_by_Å": 1.04, "bonded_to": "12 Pt", "its_shortest_bond_Å": 2.77, "Bader_charge_e": 0.04}], "outcome_in_r²SCAN": "The Xe is reflected, and keeps 1.89 eV (27.8% of its energy). Nothing else leaves within 418 fs. No bond is left broken or new.", "the_trajectory_in_r²SCAN": {"fs": 418, "steps": 79, "the_projectile's_greatest_depth_Å": -1.59, "its_closest_approaches_Å": {"Pt": 2.18}, "what_came_clear": [{"what": "Xe", "through": "the top", "clear_after_fs": 358, "kinetic_energy_far_away_eV": 1.89, "degrees_from_the_normal": 34, "turned_by_degrees": 117, "cost_of_the_rest_of_its_way_when_taken_out_eV": 0.04}], "greatest_kinetic_energy_of_one_of_the_slab's_atoms_eV": {"Pt": {"in_the_trajectory": 1.94, "from_a_head-on_collision_of_two_free_atoms": 6.54}}, "where_the_energy_is_at_the_end_eV": {"the_motion_of_all_that_left": 1.89, "the_motion_of_all_that_stayed": 1.94, "potential_energy": 1.41, "taken_up_by_friction": 1.54, "lost_by_the_total's_error": 0.02}, "some_steps": {"columns": ["fs", "the projectile's depth, Å", "its kinetic energy, eV", "its nearest atom, Å", "the slab's kinetic energy, eV", "the potential energy, eV"], "rows": [[1.3, -4.45, 6.85, "Pt 4.47", 0.0, -0.05], [24.0, -3.82, 6.9, "Pt 3.89", 0.0, -0.1], [44.4, -3.26, 6.89, "Pt 3.41", 0.0, -0.1], [65.0, -2.69, 6.62, "Pt 3.01", 0.0, 0.16], [86.3, -2.14, 5.61, "Pt 2.61", 0.04, 1.13], [117.8, -1.61, 1.4, "Pt 2.18", 1.48, 3.93], [159.7, -1.83, 1.59, "Pt 2.74", 2.13, 3.07], [201.7, -2.37, 1.95, "Pt 3.18", 2.03, 2.75], [237.7, -2.89, 2.03, "Pt 3.48", 1.51, 3.06], [309.7, -3.93, 1.97, "Pt 4.21", 1.75, 2.43], [345.7, -4.43, 1.93, "Pt 4.63", 2.22, 1.72], [387.7, null, null, null, 2.51, 1.08]]}}, "the_hardest_collision": {"about": "The step with the greatest force on the projectile, before anything had left. Its potential energy counts from the slab at rest and the projectile far away, and is a single point in each method on r²SCAN's structures. ", "fs": 117.8, "depth_Å": -1.61, "nearest_atom": "Pt", "distance_Å": 2.18, "r²SCAN_force_eV_per_Å": 11.8, "the_projectile's_kinetic_energy_eV": 1.4, "potential_energy_eV": {"r²SCAN": 3.93, "r²SCAN+rVV10": 3.58, "PBEsol": 3.21, "RPBE": 4.91}, "the_methods'_spread": "1.70 eV, which is 25% of the impact's energy"}, "starting_structure": {"about": "36 atoms at and beneath the first contact, relaxed in r²SCAN. All places are in Cartesian Å, with x and y from the aim, and z from the host's top. The line of flight crosses x = y = 0 at z = 2.00.", "cell": [[14.422, 2.776, 0.0], [-9.615, 11.102, 0.0], [0.0, 0.0, 23.0]], "atoms": ["Pt -0.76 -1.57 0.00", "Pt -0.76 1.20 0.00", "Pt -3.16 -0.18 0.00", "Pt 1.64 -2.96 0.00", "Pt -3.16 2.59 0.00", "Pt 4.05 1.21 0.00", "Pt 1.64 -5.73 0.00", "Pt 4.05 -4.35 0.00", "Pt 1.64 -0.18 0.00", "Pt 1.65 2.59 0.00", "Pt -3.16 -2.96 0.00", "Pt -0.76 -4.35 0.00", "Pt 4.05 -1.57 0.00", "Pt -0.76 3.98 0.00", "Pt -5.57 -1.57 0.00", "Pt -5.57 1.20 0.00", "Pt -1.56 -0.18 -2.33", "Pt 0.85 -1.57 -2.33", "Pt 0.84 1.21 -2.33", "Pt -1.56 -2.96 -2.33", "Pt -1.56 2.60 -2.33", "Pt 3.25 -0.18 -2.33", "Pt -3.96 -1.57 -2.33", "Pt 0.84 -4.34 -2.33", "Pt -3.96 1.21 -2.33", "Pt 3.25 -2.96 -2.33", "Pt 0.85 3.98 -2.33", "Pt 3.25 2.59 -2.33", "Pt -3.96 -4.34 -2.33", "Pt 0.04 -0.18 -4.62", "Pt -2.36 -1.56 -4.62", "Pt 0.04 -2.95 -4.62", "Pt -2.36 1.21 -4.62", "Pt 2.45 -1.57 -4.62", "Pt 0.04 2.60 -4.62", "Pt 2.45 1.21 -4.62"]}, "run_times": ["r²SCAN relaxation in VASP (140 atoms): 4,048 s on 32 vCPUs (AMD EPYC).", "single points of a free atom or molecule in VASP, in several spin states (r²SCAN) (1 atoms): 139 s on 16 vCPUs (AMD EPYC).", "a leg of a r²SCAN trajectory in VASP (141 atoms): 10,711 s on 32 vCPUs (Intel Xeon).", "single points in VASP (r²SCAN, r²SCAN+rVV10, PBEsol, RPBE), 2 runs (140 to 141 atoms): 1,139 to 1,357 s each on 32 vCPUs (Intel Xeon).", "single points of a free atom or molecule in VASP, in several spin states (r²SCAN, r²SCAN+rVV10, PBEsol, RPBE) (1 atoms): 111 s on 16 vCPUs (AMD EPYC).", "r²SCAN single point in VASP, with Bader's charges by critic2 (140 atoms): 1,088 s on 32 vCPUs (Intel Xeon)."]}